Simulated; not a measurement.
{"formula": "ScRhSi2", "space_group": "Pnma", "property": "shifts of the vibrations at Γ with pressure", "method": {"name": "harmonic modes at Γ, from force constants by perturbation theory in r²SCAN, in cells with 2% less and more volume, with the shape and atoms relaxed", "program": "The DFT code, with our own scripts for the modes and their slopes", "known_error": "In our only test on a metal, Sb, the slope was nearly twice the measured one, while in 14 insulators without moments, half of 62 measured slopes, all under 10 cm⁻¹ per GPa, were met within 0.4."}, "notes": ["A Grüneisen parameter is −d ln ν/d ln V, and a slope is that times the frequency over the bulk modulus, both at zero pressure and 0 K.", "In our tests, two codes' Grüneisen parameters differed by up to 0.15 for lines above 170 cm⁻¹, and mostly by up to 0.4 for those from 90 to 150, and none under 90 was compared. For a line near 90 cm⁻¹ that pressure softens fast, they were −5.9 and −4.4.", "In our tests on 20 non-magnetic metals in r²SCAN, 1.5 times the k-points along each axis changed the highest line's Grüneisen parameter by 3% or less in 18, and by 10 and 14% in the other two.", "The k-points can move a metal's low modes far: in our tests a denser mesh raised one by half in one metal, and made a large imaginary one real in another."], "caution": "Some of these results are doubtful; see the notes after them.", "structure": {"cell": {"a": 6.308, "b": 4.025, "c": 9.52}, "sites": [["Sc", "4c", 0.239, 0.25, 0.3179], ["Rh", "4c", 0.0838, 0.25, 0.5991], ["Si", "4c", 0.2324, 0.25, 0.0284], ["Si", "4c", 0.4556, 0.25, 0.6579]], "relaxed_in": "r²SCAN", "starting_structure": "a measured one from the Crystallography Open Database"}, "values": {"highest_mode_slope_cm-1_per_GPa": 4.2, "highest_mode_gruneisen_parameter": 1.51, "least_gruneisen_parameter_of_modes_from_50_cm-1": 1.06, "modes": [{"frequency_cm-1": 100, "symmetry": "Au", "allowed_in": "neither Raman nor infrared", "gruneisen_parameter": 2.5, "slope_cm-1_per_GPa": 1.6, "kinetic_energy_and_motion": "Rh 83%"}, {"frequency_cm-1": 119, "symmetry": "Ag", "allowed_in": "Raman", "gruneisen_parameter": 1.4, "slope_cm-1_per_GPa": 1.1, "kinetic_energy_and_motion": "Rh 51%, Sc 36%"}, {"frequency_cm-1": 123, "symmetry": "B1u", "allowed_in": "infrared", "gruneisen_parameter": 1.5, "slope_cm-1_per_GPa": 1.3, "kinetic_energy_and_motion": "Rh 63%, Si 35%"}, {"frequency_cm-1": 141, "symmetry": "B1g", "allowed_in": "Raman", "gruneisen_parameter": 3.6, "slope_cm-1_per_GPa": 3.4, "kinetic_energy_and_motion": "Sc 48%, Si 44%"}, {"frequency_cm-1": 143, "symmetry": "B3g", "allowed_in": "Raman", "gruneisen_parameter": 3.2, "slope_cm-1_per_GPa": 3.1, "kinetic_energy_and_motion": "Rh 87%"}, {"frequency_cm-1": 150, "symmetry": "B3u", "allowed_in": "infrared", "gruneisen_parameter": 1.2, "slope_cm-1_per_GPa": 1.2, "kinetic_energy_and_motion": "Rh 67%, Sc 21%"}, {"frequency_cm-1": 152, "symmetry": "B1g", "allowed_in": "Raman", "gruneisen_parameter": 1.6, "slope_cm-1_per_GPa": 1.6, "kinetic_energy_and_motion": "Rh 83%"}, {"frequency_cm-1": 155, "symmetry": "B2u", "allowed_in": "infrared", "gruneisen_parameter": 2.5, "slope_cm-1_per_GPa": 2.6, "kinetic_energy_and_motion": "Rh 39%, Si 34%, Sc 27%"}, {"frequency_cm-1": 158, "symmetry": "Ag", "allowed_in": "Raman", "gruneisen_parameter": 1.6, "slope_cm-1_per_GPa": 1.7, "kinetic_energy_and_motion": "Rh 44%, Sc 42%"}, {"frequency_cm-1": 167, "symmetry": "B2g", "allowed_in": "Raman", "gruneisen_parameter": 1.9, "slope_cm-1_per_GPa": 2.1, "kinetic_energy_and_motion": "Rh 94%"}, {"frequency_cm-1": 170, "symmetry": "B3u", "allowed_in": "infrared", "gruneisen_parameter": 1.83, "slope_cm-1_per_GPa": 2.1, "kinetic_energy_and_motion": "Sc 45%, Rh 41%"}, {"frequency_cm-1": 186, "symmetry": "Ag", "allowed_in": "Raman", "gruneisen_parameter": 1.81, "slope_cm-1_per_GPa": 2.2, "kinetic_energy_and_motion": "Sc 46%, Rh 27%, Si 27%"}, {"frequency_cm-1": 191, "symmetry": "B2g", "allowed_in": "Raman", "gruneisen_parameter": 1.35, "slope_cm-1_per_GPa": 1.7, "kinetic_energy_and_motion": "Rh 82%"}, {"frequency_cm-1": 205, "symmetry": "B1u", "allowed_in": "infrared", "gruneisen_parameter": 1.62, "slope_cm-1_per_GPa": 2.2, "kinetic_energy_and_motion": "Sc 52%, Rh 35%"}, {"frequency_cm-1": 207, "symmetry": "Ag", "allowed_in": "Raman", "gruneisen_parameter": 1.78, "slope_cm-1_per_GPa": 2.5, "kinetic_energy_and_motion": "Rh 61%, Sc 26%"}, {"frequency_cm-1": 209, "symmetry": "B3g", "allowed_in": "Raman", "gruneisen_parameter": 2.05, "slope_cm-1_per_GPa": 2.9, "kinetic_energy_and_motion": "Sc 71%, Si 29%"}, {"frequency_cm-1": 213, "symmetry": "B2g", "allowed_in": "Raman", "gruneisen_parameter": 1.5, "slope_cm-1_per_GPa": 2.1, "kinetic_energy_and_motion": "Sc 77%"}, {"frequency_cm-1": 214, "symmetry": "Au", "allowed_in": "neither Raman nor infrared", "gruneisen_parameter": 2.29, "slope_cm-1_per_GPa": 3.3, "kinetic_energy_and_motion": "Sc 72%, Si 24%"}, {"frequency_cm-1": 215, "symmetry": "B1u", "allowed_in": "infrared", "gruneisen_parameter": 1.82, "slope_cm-1_per_GPa": 2.6, "kinetic_energy_and_motion": "Sc 73%, Si 18%"}, {"frequency_cm-1": 230, "symmetry": "Au", "allowed_in": "neither Raman nor infrared", "gruneisen_parameter": 1.49, "slope_cm-1_per_GPa": 2.3, "kinetic_energy_and_motion": "Si 78%, Sc 18%"}, {"frequency_cm-1": 238, "symmetry": "B3u", "allowed_in": "infrared", "gruneisen_parameter": 1.55, "slope_cm-1_per_GPa": 2.5, "kinetic_energy_and_motion": "Sc 66%, Si 30%"}, {"frequency_cm-1": 249, "symmetry": "B3u", "allowed_in": "infrared", "gruneisen_parameter": 2.37, "slope_cm-1_per_GPa": 3.9, "kinetic_energy_and_motion": "Si 64%, Rh 25%; stretches Rh–Si"}, {"frequency_cm-1": 250, "symmetry": "B3g", "allowed_in": "Raman", "gruneisen_parameter": 1.64, "slope_cm-1_per_GPa": 2.7, "kinetic_energy_and_motion": "Si 70%, Sc 27%"}, {"frequency_cm-1": 257, "symmetry": "B1u", "allowed_in": "infrared", "gruneisen_parameter": 2.06, "slope_cm-1_per_GPa": 3.5, "kinetic_energy_and_motion": "Si 59%, Rh 35%; stretches Rh–Si"}, {"frequency_cm-1": 259, "symmetry": "B2g", "allowed_in": "Raman", "gruneisen_parameter": 1.64, "slope_cm-1_per_GPa": 2.8, "kinetic_energy_and_motion": "Sc 97%"}, {"frequency_cm-1": 277, "symmetry": "Ag", "allowed_in": "Raman", "gruneisen_parameter": 1.06, "slope_cm-1_per_GPa": 1.9, "kinetic_energy_and_motion": "Si 83%; stretches Rh–Si"}, {"frequency_cm-1": 282, "symmetry": "B2g", "allowed_in": "Raman", "gruneisen_parameter": 1.41, "slope_cm-1_per_GPa": 2.6, "kinetic_energy_and_motion": "Si 91%; stretches Rh–Si"}, {"frequency_cm-1": 285, "symmetry": "B1g", "allowed_in": "Raman", "gruneisen_parameter": 1.43, "slope_cm-1_per_GPa": 2.7, "kinetic_energy_and_motion": "Si 64%, Sc 35%"}, {"frequency_cm-1": 290, "symmetry": "B3u", "allowed_in": "infrared", "gruneisen_parameter": 1.5, "slope_cm-1_per_GPa": 2.9, "kinetic_energy_and_motion": "Si 73%, Sc 27%"}, {"frequency_cm-1": 294, "symmetry": "B1u", "allowed_in": "infrared", "gruneisen_parameter": 1.54, "slope_cm-1_per_GPa": 3.0, "kinetic_energy_and_motion": "Si 70%, Sc 26%; stretches Rh–Si"}, {"frequency_cm-1": 300, "symmetry": "B2g", "allowed_in": "Raman", "gruneisen_parameter": 1.41, "slope_cm-1_per_GPa": 2.8, "kinetic_energy_and_motion": "Si 97%"}, {"frequency_cm-1": 300, "symmetry": "B2u", "allowed_in": "infrared", "gruneisen_parameter": 1.7, "slope_cm-1_per_GPa": 3.4, "kinetic_energy_and_motion": "Sc 50%, Si 50%"}, {"frequency_cm-1": 331, "symmetry": "Ag", "allowed_in": "Raman", "gruneisen_parameter": 2.04, "slope_cm-1_per_GPa": 4.5, "kinetic_energy_and_motion": "Si 86%; stretches Rh–Si and Si–Si"}, {"frequency_cm-1": 339, "symmetry": "B2g", "allowed_in": "Raman", "gruneisen_parameter": 1.78, "slope_cm-1_per_GPa": 4.0, "kinetic_energy_and_motion": "Si 88%; stretches Rh–Si"}, {"frequency_cm-1": 341, "symmetry": "B2u", "allowed_in": "infrared", "gruneisen_parameter": 1.7, "slope_cm-1_per_GPa": 3.9, "kinetic_energy_and_motion": "Si 89%; stretches Rh–Si and Si–Si"}, {"frequency_cm-1": 348, "symmetry": "Au", "allowed_in": "neither Raman nor infrared", "gruneisen_parameter": 1.7, "slope_cm-1_per_GPa": 3.9, "kinetic_energy_and_motion": "Si 86%; stretches Rh–Si and Si–Si"}, {"frequency_cm-1": 348, "symmetry": "Ag", "allowed_in": "Raman", "gruneisen_parameter": 1.51, "slope_cm-1_per_GPa": 3.5, "kinetic_energy_and_motion": "Si 80%, Sc 17%; stretches Rh–Si"}, {"frequency_cm-1": 353, "symmetry": "B3g", "allowed_in": "Raman", "gruneisen_parameter": 1.62, "slope_cm-1_per_GPa": 3.8, "kinetic_energy_and_motion": "Si 89%; stretches Rh–Si"}, {"frequency_cm-1": 357, "symmetry": "B3u", "allowed_in": "infrared", "gruneisen_parameter": 1.69, "slope_cm-1_per_GPa": 4.0, "kinetic_energy_and_motion": "Si 90%; stretches Rh–Si and Si–Si"}, {"frequency_cm-1": 360, "symmetry": "B1g", "allowed_in": "Raman", "gruneisen_parameter": 1.75, "slope_cm-1_per_GPa": 4.2, "kinetic_energy_and_motion": "Si 82%; stretches Rh–Si and Si–Si"}, {"frequency_cm-1": 386, "symmetry": "B1u", "allowed_in": "infrared", "gruneisen_parameter": 1.73, "slope_cm-1_per_GPa": 4.5, "kinetic_energy_and_motion": "Si 89%; stretches Rh–Si"}, {"frequency_cm-1": 393, "symmetry": "B1u", "allowed_in": "infrared", "gruneisen_parameter": 1.54, "slope_cm-1_per_GPa": 4.0, "kinetic_energy_and_motion": "Si 89%; stretches Si–Si"}, {"frequency_cm-1": 397, "symmetry": "B3u", "allowed_in": "infrared", "gruneisen_parameter": 1.49, "slope_cm-1_per_GPa": 4.0, "kinetic_energy_and_motion": "Si 91%; stretches Si–Si and Rh–Si"}, {"frequency_cm-1": 419, "symmetry": "B2g", "allowed_in": "Raman", "gruneisen_parameter": 1.48, "slope_cm-1_per_GPa": 4.1, "kinetic_energy_and_motion": "Si 92%; stretches Rh–Si and Si–Si"}, {"frequency_cm-1": 420, "symmetry": "Ag", "allowed_in": "Raman", "gruneisen_parameter": 1.51, "slope_cm-1_per_GPa": 4.2, "kinetic_energy_and_motion": "Si 85%; stretches Si–Si and Rh–Si"}], "bulk_modulus_GPa": 150, "percent_change_of_axes_for_1_percent_of_volume": {"a": 0.33, "b": 0.35, "c": 0.32}}, "ground_state": {"method": "r²SCAN", "program": "dft", "energy_above_hull_meV_per_atom": 0, "magnetic_order": "none"}, "notes_on_the_results": {"notes": ["If it's really a metal, free electrons largely hide the infrared lines.", "A separate calculation of its harmonic spectrum, by frozen waves, found no imaginary mode at its own wavevectors."]}, "run_times": {"this_property": ["r²SCAN relaxation in a fixed cell, 6 runs (16 atoms, 360 k-points): from 15 s (2 steps) to 36 s (4 steps) on 16 vCPUs (AMD EPYC), summing to 2.4 min.", "r²SCAN DFPT Γ-point phonons with their ground state, 3 runs (16 atoms, 360 k-points): 24 to 27 min each on 16 vCPUs (AMD EPYC), summing to 76 min.", "Together these used 21 vCPU-hours."]}}